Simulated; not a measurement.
{"formula": "YMo2SbO9", "space_group": "C2/c", "property": "point defect", "of": {"defect": "N on O's site", "site": ["O", "8f", 0.1876, 0.4085, 0.9231]}, "method": {"name": "HSE06 supercell at one k-point, with the atoms held where r²SCAN left them after a search in PBEsol, and corrected for its size", "program": "VASP 6.6.1, with our DFT code for the band gap and the permittivities, and pydefect 0.10.1 for the correction", "known_error": "Only two deep acceptors' levels were checked, which were 0.06 and 0.13 eV deeper than measured; it binds localised holes less deeply than our study in r²SCAN, by up to 2 eV in the widest gaps."}, "notes": ["VASP then ran HSE06 on four of the defect's structures and on the perfect cell, with the atoms held. Those are the states that were stable in r²SCAN or might become so, and the hybrid hasn't tested any other charge. The valence-band top is the perfect cell's highest level, moved by r²SCAN's step from its k-point to the true top, and the gap of 4.2 eV is HSE06's by our DFT code. These values leave out spin–orbit coupling, which hardly changes the ground state's gap.", "Only the nearest neighbours are listed, so longer bonds may be left out.", "The remaining notes are on the crystal's structure and ground state.", "In a wide-gap oxide of Ti, V, Nb, Ta, Mo or W, the gap in r²SCAN is typically 0 to 15% below the measured edge of absorption, by our tests."], "caution": "Some of these results are doubtful; see the notes after them.", "values": {"host_band_gap_eV": 4.23, "stable_charges": [1, 0, -1], "transition_levels": [{"charges": "+1/0", "above_valence_band_eV": 1.06, "below_conduction_band_eV": 3.17}, {"charges": "0/-1", "above_valence_band_eV": 1.41, "below_conduction_band_eV": 2.82}]}, "structure": {"cell": {"a": 12.914, "b": 14.119, "c": 10.712, "beta": 123.86}, "sites": [["Y", "4e", 0, 0.1258, 0.25], ["Y", "4e", 0, 0.6714, 0.25], ["Mo", "8f", 0.1533, 0.1067, 0.0267], ["Mo", "8f", 0.2464, 0.1879, 0.6957], ["Sb", "8f", 0.135, 0.4822, 0.5343], ["O", "8f", 0.0182, 0.4416, 0.6011], ["O", "8f", 0.0806, 0.0147, 0.899], ["O", "8f", 0.0831, 0.2141, 0.9341], ["O", "8f", 0.1176, 0.263, 0.2729], ["O", "8f", 0.1343, 0.0883, 0.176], ["O", "8f", 0.1402, 0.1648, 0.5046], ["O", "8f", 0.1791, 0.269, 0.7549], ["O", "8f", 0.1876, 0.4085, 0.9231], ["O", "8f", 0.2133, 0.4232, 0.2013]], "relaxed_in": "r²SCAN", "starting_structure": "a calculated one from the Materials Project"}, "ground_state": {"method": "r²SCAN", "program": "our DFT code", "energy_above_hull_meV_per_atom": 0, "magnetic_order": "none"}, "notes_on_the_results": {"notes": ["Charges from +1 to −1 were calculated, in a supercell of 52 atoms whose images lie 9.6 Å apart. There, at one mean-value k-point, away from Γ, VASP relaxed eleven defect structures with PBEsol, and then, with r²SCAN, the best at each charge that the defect held. A relaxation stops, often at its first step in the second functional, once it is predicted to gain under 4 meV more in the first or 8 meV in the second, and that gain is counted. One that runs out of steps may have up to 50 meV left. The size correction (after Kumagai and Oba) uses a static permittivity of 9.2 to 13.6 by axis. Of three sites it is on the one that is lowest at a charge of −1, by 0.16 and 0.23 eV in PBEsol. Its other charges were started only there, and on another site its levels may differ. Of the nine sites that O has, only three were calculated.", "As the Fermi level rises through the gap, the defect's charge goes from +1 to 0, then −1. (+1/0) lies 1.06 eV above the valence-band top and 3.17 eV below the conduction-band bottom. (0/−1) lies 1.41 eV above the valence-band top and 2.82 eV below the conduction-band bottom.", "Counting from the valence-band top, the study from r²SCAN's energies, in the same gap, has (+1/0) unsettled at 0.72 eV; (0/−1) at 1.69 eV. That study's energy at a charge of 0 isn't plain r²SCAN's, whose self-interaction tends to spread a carrier. The trapped hole's energy is taken from its orbital, as calculated in the same structure without that carrier.", "At a charge of −1, it has 1 Mo at 1.79 Å, 1 Sb at 2.13 Å and 1 Y at 2.37 Å, where O had 1 Mo at 1.82 Å, 1 Sb at 2.27 Å and 1 Y at 2.36 Å. At a charge of 0, with one unpaired electron and 78% of the atoms' spin on one N, one Sb and one O, it has 1 Mo at 1.86 Å, 1 Sb at 2.07 Å and 1 Y at 2.48 Å, where O had 1 Mo at 1.82 Å, 1 Sb at 2.27 Å and 1 Y at 2.36 Å. At a charge of +1, it has 1 Mo at 1.94 Å, 1 Sb at 1.95 Å and 1 Y at 2.60 Å, where O had 1 Mo at 1.82 Å, 1 Sb at 2.27 Å and 1 Y at 2.36 Å.", "With self-interaction taken out, the study in r²SCAN traps a hole 1.69 eV from the valence-band top, at a charge of 0. Methods can differ by half an eV or more on such a carrier, even on one structure.", "In the study in r²SCAN, the last hole at a charge of +1 is bound hardly more deeply, if at all, than one that traps itself in the perfect crystal, which gains 0.73 eV with its self-interaction avoided. So it may belong or pass to the host, and that charge may not be stable. In such a compound of Mo, HSE06's gap may be too wide as well as too narrow, and the levels' depths err with it."]}, "run_times": {"this_property": ["Our DFT code, r²SCAN single point (52 atoms, 18 k-points): 14 s on 16 vCPUs (AMD EPYC).", "Our DFT code, HSE06 single point with band energies (52 atoms, 8 k-points, bands at 2 k-points): 4.5 min on 32 vCPUs (AMD EPYC).", "Our DFT code, r²SCAN single point with band energies (52 atoms, 3×3×3 k-mesh, bands at 4 k-points): 19 s on 16 vCPUs (AMD EPYC).", "Our DFT code, r²SCAN DFPT Γ-point phonons, permittivity and Born charges with their ground state (52 atoms, 18 k-points, further k-points of its own for the field's response): 5.3 min on 16 vCPUs (AMD EPYC).", "pydefect, finite-size charge corrections, 18 runs: 2 to 3 s each on 4 vCPUs (Intel Xeon), summing to 37 s.", "Its runs, timed or not, include those on the perfect crystal, and the semilocal search for the defect's structures."]}}